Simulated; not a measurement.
{"formula": "Ba3Ag2In9", "space_group": "Immm", "property": "plasma frequency and Fermi velocity", "method": {"name": "r²SCAN", "program": "The DFT code and BoltzTraP2 26.3.1", "known_error": "In our tests on 28 metals, its plasma frequencies missed the measured ones by 13% in the median and were mostly too high, most of all in the magnets Fe and FeSn, at 1.7 and 2.6 times the measured."}, "notes": ["BoltzTraP2 interpolated the bands from 1642 irreducible k-points. The sums over the Fermi surface are at 300 K, without spin–orbit coupling. The plasma frequency is Drude's, unscreened. All electrons are taken to have one mean free path λ, which isn't calculated. Correlations that make electrons heavier are left out."], "structure": {"cell": {"a": 5.003, "b": 10.893, "c": 14.534}, "sites": [["Ba", "2a", 0, 0, 0], ["Ba", "4i", 0, 0, 0.3057], ["Ag", "4h", 0, 0.1977, 0.5], ["In", "2d", 0.5, 0, 0.5], ["In", "8l", 0, 0.2805, 0.1394], ["In", "8l", 0, 0.3631, 0.3429]], "relaxed_in": "r²SCAN", "starting_structure": "a calculated one from the Alexandria database"}, "values": {"plasma_frequency_eV": 2.93, "rms_fermi_velocity_1e5_m_per_s": 5.84, "resistivity_times_mean_free_path_1e-16_ohm_m2": 35.2, "lowest_plasma_frequency_eV": 2.43, "highest_plasma_frequency_eV": 3.24, "resistivity_times_mean_free_path_along_best_axis_1e-16_ohm_m2": 29.4, "resistivity_times_mean_free_path_along_worst_axis_1e-16_ohm_m2": 49.3}, "ground_state": {"method": "r²SCAN", "program": "dft", "energy_above_hull_meV_per_atom": 38, "magnetic_order": "none"}, "notes_on_the_results": {"notes": ["The plasma frequency is 3.24 eV along a, 3.05 along c and 2.43 along b, with a root mean square of 2.93. On their own k-mesh, these sums have 0.27 states per eV and atom at the Fermi level.", "The resistivity times λ is 29.4 × 10⁻¹⁶ Ω m² along a, 32.3 along c and 49.3 along b, with a harmonic mean of 35.2."]}, "run_times": {"this_property": ["r²SCAN single point with band energies, 10 runs (14 atoms, 135 k-points): from 13 s (bands at 54 k-points) to 67 s (bands at 821 k-points) on 16 vCPUs (AMD EPYC), summing to 7.5 min.", "BoltzTraP2, band interpolation and Boltzmann transport, 5 runs (14 atoms, 6 bands): from 3 s (54 irreducible k-points) to 13 s (1,642 irreducible k-points) on 4 vCPUs (Intel Xeon), summing to 28 s.", "Together these used 2.0 vCPU-hours."]}}